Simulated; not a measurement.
{"formula": "NaCrP2Se6", "space_group": "C2", "property": "magnetocrystalline anisotropy and orbital moments", "method": {"name": "r²SCAN with spin–orbit coupling, in the projected form, by second variation", "program": "dft", "known_error": "On insulators with first-row d³ or high-spin d⁵ ions in our tests, it missed the measured anisotropy by up to 0.35 meV per magnetic atom. On eight of those in the DFT code, second variation missed by up to 0.13 meV, which was half of that crystal's measured value, and gave the wrong sign for one with a tiny anisotropy. r²SCAN has no unique form for spins that can tilt. On 60 random magnets with small cells, in the DFT code but with older PAW data and coarser k-meshes, the spin–orbit part in its multicollinear form, which we trust less, differed from the projected form's by a median of 21%, and had the other sign for 6. In the projected form, second variation came within 10% of self-consistent runs for 56 of the 58 of those that had both."}, "notes": ["These values belong to the calculated collinear order, which may well not be the real one, and another order would have others.", "The anisotropy is for 0 K, and includes the dipolar energy. We haven't tested the orbital moments against measurements.", "An element's sites are numbered as they come in the structure.", "The remaining notes are on the crystal's structure and ground state.", "Without a U, the gap in r²SCAN+rVV10 of a compound with moments on an open d shell can be several times too narrow.", "r²SCAN+rVV10 can choose the wrong magnetic order, or give one to a crystal that really has none."], "caution": "Some of these results are doubtful; see the notes after them.", "values": {"anisotropy_constant_MJ_per_m3": 0.039, "anisotropy_energy_meV_per_magnetic_atom": 0.058, "easy_axis": "[0.29 0 1]", "hard_axis": "[1 0 0.02]", "direction_is_clear_of_the_known_error": false, "spin_magnetisation_T": 0.15, "orbital_moments_μB": {"spins along [0.29 0 1]": {"Cr": -0.007, "Se1": 0.001}, "spins along b": {"Cr": 0.006, "Se1": 0.003}}}, "structure": {"cell": {"a": 6.388, "b": 11.076, "c": 7.057, "beta": 106.45}, "sites": [["Na", "2a", 0, 0, 0], ["Cr", "2a", 0, 0.6663, 0], ["P", "4c", 0.0509, 0.3336, 0.1622], ["Se", "4c", 0.2085, 0.51, 0.2537], ["Se", "4c", 0.222, 0.6798, 0.7498], ["Se", "4c", 0.248, 0.8099, 0.251]], "relaxed_in": "r²SCAN+rVV10", "starting_structure": "a calculated one, made by putting other elements into a structure from the Materials Project or the Crystallography Open Database and relaxing it with the learned potential PET-OMat"}, "ground_state": {"method": "r²SCAN+rVV10", "program": "dft", "energy_above_hull_meV_per_atom": 0, "magnetic_order": "ferromagnetic", "kind_of_order_is_decided_in_this_method": false}, "notes_on_the_results": {"notes": ["Spin–orbit coupling is added to the collinear state by second variation. In r²SCAN the spin moments within atomic spheres are Cr 2.88 μB. Without spin–orbit coupling, and on a rough k-mesh, the gap is about 1.3 eV.", "The easiest direction comes out as [0.29 0 1]. Spins along b cost 0.058 meV per magnetic atom more, and along [1 0 0.02], the hardest, 0.073. The barrier between the first two is K = 0.0388 MJ/m³, to within about 0.0017 from the k-points and their smearing. In our tests on insulators semilocal functionals have missed by as much as this K, so which direction is easiest is in some doubt.", "In meV per magnetic atom, the energy along b less that along [0.29 0 1] is made of +0.061 from spin–orbit coupling in second variation and −0.003 from the dipolar fields between the atoms (without a sample's shape). Half the change in each element's spin–orbit energy is Na +0.000, Cr +0.058, P −0.001, Se +0.001. That splits what two elements cause together equally between them, and would add up to the first part if second order were exact.", "Orbital moments are means over a site's atoms, projected on orthogonalised (Löwdin) atomic orbitals, in second variation, and positive where parallel to the atom's spin.", "The anisotropy field 2|K|/M would be 0.67 T and the hardness 1.51, but no field, magnetic hardness or energy product is given as a value where μ₀M is under 0.2 T.", "The dipolar part is summed over the spin density of the run without spin–orbit coupling. It leaves out each atom's field on itself, taking an atom to be all the points that lie nearest to it. With touching spheres as the atoms, it would be −0.006 meV per magnetic atom, in place of −0.003.", "In its projected form, r²SCAN sees the spin density only along the direction that is being tested, so a tilt of the spins away from that direction has no exchange field.", "The finest k-mesh has 288 points, with a smearing of 0.05 eV. The directions are compared by their free energies at that smearing. The PAW data and the cutoff, of 528 eV, are the defaults of the DFT code.", "The remaining notes are on the crystal's structure and ground state.", "The magnetic order is undecided, since the lowest states are too close to rank with confidence.", "The gap depends on the order: in r²SCAN+rVV10 and on the same k-points, another state, with opposed spins and no net moment, has a gap that is 0.12 eV wider."]}, "run_times": {"this_property": ["r²SCAN single point (10 atoms, 36 k-points, spin-polarised): 16 s on 4 vCPUs (Intel Xeon).", "NumPy and SciPy, dipolar sum over the spin density: 7 s on 4 vCPUs (Intel Xeon).", "r²SCAN single point with force-theorem magnetic anisotropy, continued from the converged state, 2 runs (10 atoms, 36 k-points, spin-polarised): 47 s and 1.9 min (288-point k-mesh for the non-self-consistent bands) on 4 vCPUs (Intel Xeon).", "Together these used 12 vCPU-minutes."]}}